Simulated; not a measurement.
{"formula": "Ti2GaN", "space_group": "P6_3/mmc", "property": "the elastic constants, and the bulk, shear and Young's moduli", "method": {"name": "small strains, starting from the crystal as relaxed in optB86b-vdW", "program": "VASP 6.6.1", "run_in": "optB86b-vdW", "as_run": ["VASP strained the relaxed crystal, in optB86b-vdW."], "in_general": "The cell is strained slightly along each independent direction, its atoms are relaxed, and the elastic constants are read from the stresses, in the ground state's own method and magnetic order. The moduli are Hill's means for a dense polycrystal at 0 K. They say how a perfect crystal gives at first, and nothing of when it yields or breaks. Our DFT code, VASP or ABINIT gives the forces and stresses, and our own scripts fit the constants to them. Outside our DFT code they also relax the atoms, and they correct VASP's stress for its cutoff."}, "notes": ["VASP strained the relaxed crystal, in optB86b-vdW."], "values": {"bulk_modulus_in_GPa": 166, "shear_modulus_in_GPa": 113, "Young's_modulus_in_GPa": 277}, "structure": {"cell": {"a": 2.996, "c": 13.238}, "sites": [["Ti", "4f", "1/3", "2/3", 0.5868], ["Ga", "2c", "1/3", "2/3", 0.25], ["N", "2a", 0, 0, 0]], "relaxed_in": "optB86b-vdW", "starting_structure": "a calculated one from the Materials Project"}, "notes_on_the_results": {"notes": ["Elastic constants in GPa (atoms relaxed under strains of about 2%, x along a and y in the plane of a and b): C₁₁ = 310, C₁₂ = 83.0, C₁₃ = 104, C₃₃ = 288, C₄₄ = 126.", "A polycrystal, by Hill's mean: bulk modulus 166 GPa, shear modulus 113 GPa, Young's modulus 277 GPa, Poisson's ratio 0.22."]}, "run_times": {"this_calculation": ["The learned potential PET-OMat, finite-difference Hessian to precondition DFT's relaxation, 4 runs (8 atoms): 8 to 9 s each on 4 vCPUs (Intel Xeon), summing to 34 s.", "VASP, optB86b-vdW relaxation in a fixed cell for the elastic constants, 4 runs (8 atoms, 2,645 k-points, 3 steps): 7.0 to 30 min each on 16 vCPUs, summing to 70 min.", "Together these used 19 vCPU-hours."]}}